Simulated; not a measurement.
{"material": "amorphous SiO₂/largely crystalline HfO₂ with an oxide layer of 75% Li and 25% Pr", "family": "dipole layers between amorphous silica and largely crystalline hafnia", "design": {"dopant": "Pr", "codopant": "Li", "share": 75}, "added_cations_1e14_per_cm2": {"Li": 5.44, "Pr": 1.81}, "method": "Learned potentials made this structure. NEP89 quenched the two films, and PET-MAD relaxed them, and then, with every mass set to 25 u, melted the middle of the stack at 5000 K, held it at 3200 K for 4.5 ps, cooled it to 1400 K in 9 ps and then to 100 K, and relaxed it. r²SCAN in our DFT code at 500 eV (PAW, Γ point, dipole correction) then relaxed it for up to 12 steps, towards 0.12 eV/Å. Atoms tagged 0 stayed where the potentials put them, and those tagged 2 moved as one body. The undoped stacks' and crystalline oxides' values were calculated beforehand in our DFT code, with the same PAW files. A threshold shift is the vacuum step of a blank, which is the same stack with a layer of HfO₂, less this stack's. The learned potential is poor for open 4f shells, so it melted La in place of Pr, and only the DFT relaxation tells the two apart. There Pr is trivalent, with its 4f electrons held in the core, so their levels are left out of the gap.", "check_against_measurements": "This method missed its check: for six elements, differences between mean shifts were 0.32 V off, where 0.25 was allowed and predicting no change gives 0.44. That supports a large change's direction, and not its size. The other quantities are unchecked. No measured shift was compared for Li. No measured shift was compared for Pr.", "limits": "There is no silicon channel, gate metal or fixed charge, and the layer was put at the interface by hand. The potentials have no explicit long-range electrostatics. PET-MAD's energies favour large dipoles more than r²SCAN's do, so it probably exaggerates differences between layers. The slab's free faces can set its gap. The melt's height is fixed by an assumed volume for each oxide, which the added thickness mostly repeats.", "note": "This is one small glass. Its step scatters from glass to glass by 0.6 to 1.2 V, depending on the layer, so only the mean of many is a prediction. A state's shares are as our DFT code divides it among the atoms, and another division would give other shares.", "caution": "Some of these results are doubtful; see the notes after them.", "zero_of_the_shifts": "The blank only adds HfO₂ to HfO₂, which should shift nothing, yet its vacuum step lies 0.26 ± 0.05 V from that of the stack with no layer, for an unknown cause. So the zero of these shifts is unsure by about that much, and those from the blank were mostly more negative than the measured ones.", "threshold_shift_of_all_cells_V": {"mean": -0.906, "standard_error": 0.068, "cells": 128, "mean_from_the_stack_with_no_layer": -0.641}, "r2SCAN": {"vacuum_step_hafnia_less_silica_eV": 0.74, "slab_gap_eV": 3.503, "highest_filled_state_shares": {"Si": 0.02, "O": 0.94, "Hf": 0.03, "Pr": 0.01, "Li": 0.01}, "lowest_empty_state_shares": {"Si": 0.32, "O": 0.65, "Hf": 0.0, "Pr": 0.0, "Li": 0.02}, "threshold_shift_V": -2.715, "largest_force_left_eV_per_angstrom": 0.098, "dopants": {"Li": {"effective_coordination_number": 3.09, "oxygen_bond_angstrom": 1.982, "share_of_its_oxygens_on_Si": 0.42, "share_of_its_oxygens_on_Hf": 0.68}, "Pr": {"effective_coordination_number": 5.01, "oxygen_bond_angstrom": 2.374, "share_of_its_oxygens_on_Si": 0.3, "share_of_its_oxygens_on_Hf": 0.8}}, "Si_O_Si_bridges": 45, "oxygens_on_one_Si": 7, "O_O_bonds": 0}, "structure_from_the_learned_potentials": {"cell_angstrom": [10.5, 10.5, 28.0], "elements": "Si Si O O O Si O Si Si O O Si O O Si O O O O O O Si O O Si Si Si Si O O O Si O O O O Si O Si O O O O O Si O O O Si O O Si O Si O O Si O O O Si O Si O O O O O Si O Si O O O O Hf O Hf O Hf O O Hf O Hf Hf O O Hf O O O Hf O Hf O Hf O O O Hf O Hf O Hf Hf O Hf O O O O O O O O O O O O Hf O O O O Hf Hf O O Hf O O O Hf Hf Hf O Hf O O Hf O O O Pr O Li Li O O O Li Li O Pr Li O Li", "tags": "01101100010001111011011010111101100111011111110010010011101000001100010021211111222212222112121221111122111221211121212122121212122221222111221111111111111111", "positions_angstrom": [[5.265, 9.789, 6.23], [7.569, 5.744, 9.292], [2.358, 4.564, 14.387], [4.364, 3.748, 6.635], [8.689, 5.318, 10.401], [1.484, 4.488, 12.878], [2.082, 4.79, 7.286], [4.171, 7.804, 8.244], [0.012, 1.104, 6.957], [3.529, 9.901, 12.018], [4.382, 6.175, 7.963], [0.307, 8.926, 5.966], [2.952, 1.602, 7.44], [8.708, 10.447, 11.044], [9.04, 8.89, 11.226], [6.974, 1.201, 12.611], [5.759, 6.163, 15.143], [5.263, 8.869, 7.608], [0.828, 3.011, 13.585], [1.21, 0.863, 12.03], [6.665, 4.502, 8.756], [3.75, 8.417, 11.383], [1.807, 2.932, 9.158], [0.81, 10.486, 6.069], [0.076, 1.704, 12.885], [8.231, 9.89, 6.203], [0.916, 7.15, 11.87], [6.537, 7.15, 11.67], [2.854, 4.443, 11.921], [9.874, 0.802, 14.023], [0.596, 0.721, 8.455], [7.028, 5.616, 14.187], [0.438, 4.174, 11.479], [3.448, 6.298, 5.594], [4.139, 8.991, 5.304], [7.737, 8.231, 11.939], [2.742, 0.742, 11.537], [7.396, 2.263, 10.197], [2.056, 1.378, 8.773], [2.444, 7.616, 11.804], [9.339, 8.307, 9.741], [0.824, 6.043, 13.022], [6.581, 6.776, 10.079], [4.85, 3.682, 13.521], [10.289, 5.006, 10.313], [3.632, 1.96, 12.007], [1.498, 8.148, 5.175], [10.365, 4.466, 8.762], [8.043, 1.416, 11.454], [6.758, 9.815, 5.544], [2.825, 8.132, 7.385], [6.172, 3.203, 9.67], [8.307, 6.558, 8.055], [2.994, 7.885, 5.778], [3.813, 8.201, 9.75], [2.766, 0.537, 9.916], [4.174, 3.512, 12.11], [8.932, 0.849, 6.594], [10.398, 8.427, 12.027], [9.318, 9.075, 5.276], [3.603, 5.219, 6.855], [0.397, 2.699, 6.847], [4.455, 2.186, 7.242], [5.073, 0.924, 6.405], [5.213, 3.725, 10.852], [0.622, 6.471, 10.356], [5.297, 2.321, 8.641], [10.45, 8.149, 7.384], [1.056, 3.74, 7.955], [6.596, 5.867, 12.61], [9.045, 8.014, 8.214], [8.076, 9.159, 7.636], [2.16, 5.682, 22.766], [7.38, 4.069, 14.437], [9.156, 5.682, 22.762], [0.342, 0.138, 18.652], [9.34, 4.388, 19.204], [0.433, 9.688, 15.092], [0.336, 7.722, 16.271], [7.382, 8.539, 18.678], [9.149, 2.872, 22.822], [2.155, 0.431, 22.772], [0.407, 1.723, 22.4], [0.411, 0.47, 20.816], [3.933, 5.232, 18.388], [9.162, 9.561, 21.302], [9.161, 0.433, 22.773], [0.406, 3.196, 21.013], [3.908, 6.972, 22.398], [4.163, 1.666, 15.492], [3.626, 6.7, 17.05], [5.658, 8.121, 22.825], [8.968, 7.295, 16.142], [5.653, 0.431, 22.758], [3.607, 10.188, 15.116], [7.416, 0.464, 20.815], [2.159, 4.309, 21.294], [7.257, 8.65, 16.67], [2.19, 4.499, 19.124], [8.585, 5.316, 16.663], [7.607, 5.198, 18.443], [5.599, 9.505, 19.186], [9.153, 4.307, 21.296], [7.394, 5.718, 20.816], [0.64, 3.191, 18.587], [3.836, 0.097, 18.704], [1.915, 1.588, 18.542], [5.651, 4.311, 21.298], [2.16, 2.874, 22.822], [9.08, 9.592, 19.19], [2.158, 8.124, 22.824], [0.004, 10.474, 16.775], [2.082, 9.587, 19.193], [3.97, 9.549, 16.959], [7.412, 8.442, 21.013], [8.278, 6.579, 14.409], [5.653, 5.679, 22.776], [8.717, 7.06, 18.453], [3.896, 0.462, 20.81], [1.88, 0.894, 14.963], [5.659, 9.553, 21.295], [5.65, 2.872, 22.822], [6.121, 6.846, 18.107], [3.909, 8.438, 21.005], [5.244, 9.036, 14.755], [3.903, 1.722, 22.392], [2.377, 2.851, 15.434], [3.905, 3.186, 20.997], [5.634, 4.496, 19.144], [7.407, 6.971, 22.4], [0.411, 8.442, 21.003], [0.412, 5.719, 20.811], [7.4, 3.192, 21.003], [5.561, 2.565, 16.748], [0.411, 6.975, 22.394], [2.16, 9.56, 21.296], [3.912, 5.715, 20.814], [5.265, 7.69, 16.389], [9.696, 1.828, 18.609], [2.242, 8.806, 14.731], [7.404, 1.725, 22.394], [9.163, 8.122, 22.825], [6.946, 1.573, 15.605], [7.285, 3.31, 17.589], [8.86, 3.058, 15.872], [5.141, 7.906, 11.959], [4.209, 5.063, 14.584], [7.824, 1.958, 19.238], [0.807, 3.35, 16.614], [5.043, 1.578, 18.281], [9.138, 8.91, 14.755], [10.418, 6.774, 19.288], [2.038, 7.191, 15.87], [9.369, 2.22, 11.928], [7.334, 10.134, 14.38], [1.293, 7.447, 8.75], [3.926, 3.918, 16.8], [6.383, 2.668, 13.71]]}, "structure_after_r2SCAN": {"cell_angstrom": [10.5, 10.5, 28.0], "elements": "Si Si O O O Si O Si Si O O Si O O Si O O O O O O Si O O Si Si Si Si O O O Si O O O O Si O Si O O O O O Si O O O Si O O Si O Si O O Si O O O Si O Si O O O O O Si O Si O O O O Hf O Hf O Hf O O Hf O Hf Hf O O Hf O O O Hf O Hf O Hf O O O Hf O Hf O Hf Hf O Hf O O O O O O O O O O O O Hf O O O O Hf Hf O O Hf O O O Hf Hf Hf O Hf O O Hf O O O Pr O Li Li O O O Li Li O Pr Li O Li", "tags": "01101100010001111011011010111101100111011111110010010011101000001100010021211111222212222112121221111122111221211121212122121212122221222111221111111111111111", "positions_angstrom": [[5.265, 9.789, 6.23], [7.573, 5.743, 9.291], [2.44, 4.584, 14.338], [4.364, 3.748, 6.635], [8.697, 5.322, 10.395], [1.554, 4.521, 12.85], [2.082, 4.79, 7.286], [4.171, 7.804, 8.244], [0.012, 1.104, 6.957], [3.563, 9.93, 11.999], [4.382, 6.175, 7.963], [0.307, 8.926, 5.966], [2.952, 1.602, 7.44], [8.758, 10.48, 10.995], [9.046, 8.923, 11.208], [7.038, 1.228, 12.573], [5.913, 6.187, 15.084], [5.263, 8.869, 7.608], [0.86, 3.073, 13.533], [1.237, 0.901, 11.994], [6.665, 4.502, 8.756], [3.747, 8.441, 11.371], [1.808, 2.93, 9.15], [0.81, 10.486, 6.069], [0.114, 1.776, 12.832], [8.231, 9.89, 6.203], [0.907, 7.169, 11.864], [6.544, 7.181, 11.635], [2.922, 4.467, 11.887], [9.905, 0.908, 13.987], [0.596, 0.721, 8.455], [7.162, 5.645, 14.105], [0.508, 4.212, 11.437], [3.448, 6.298, 5.594], [4.139, 8.991, 5.304], [7.712, 8.301, 11.886], [2.777, 0.777, 11.531], [7.428, 2.259, 10.142], [2.056, 1.378, 8.773], [2.417, 7.674, 11.762], [9.355, 8.33, 9.728], [0.861, 6.06, 13.01], [6.591, 6.805, 10.043], [4.915, 3.695, 13.535], [10.303, 5.031, 10.301], [3.674, 1.983, 12.013], [1.498, 8.148, 5.175], [10.365, 4.466, 8.762], [8.093, 1.445, 11.408], [6.758, 9.815, 5.544], [2.825, 8.132, 7.385], [6.19, 3.197, 9.663], [8.307, 6.558, 8.055], [2.994, 7.885, 5.778], [3.79, 8.237, 9.73], [2.79, 0.556, 9.91], [4.233, 3.534, 12.127], [8.932, 0.849, 6.594], [10.394, 8.448, 12.012], [9.318, 9.075, 5.276], [3.603, 5.219, 6.855], [0.397, 2.699, 6.847], [4.455, 2.186, 7.242], [5.073, 0.924, 6.405], [5.266, 3.719, 10.863], [0.61, 6.508, 10.346], [5.297, 2.321, 8.641], [10.45, 8.149, 7.384], [1.056, 3.74, 7.955], [6.654, 5.89, 12.544], [9.045, 8.014, 8.214], [8.076, 9.159, 7.636], [2.302, 5.749, 22.648], [7.549, 4.102, 14.296], [9.298, 5.749, 22.644], [0.476, 0.224, 18.542], [9.483, 4.482, 19.079], [0.541, 9.755, 14.996], [0.447, 7.804, 16.188], [7.533, 8.617, 18.568], [9.291, 2.94, 22.704], [2.297, 0.498, 22.654], [0.549, 1.79, 22.282], [0.553, 0.537, 20.698], [4.067, 5.324, 18.3], [9.305, 9.628, 21.184], [9.303, 0.5, 22.656], [0.548, 3.263, 20.896], [4.05, 7.039, 22.28], [4.253, 1.685, 15.506], [3.754, 6.764, 16.922], [5.8, 8.189, 22.707], [9.087, 7.354, 16.019], [5.796, 0.498, 22.64], [3.73, 10.234, 15.02], [7.558, 0.532, 20.698], [2.301, 4.376, 21.176], [7.382, 8.736, 16.555], [2.329, 4.578, 19.004], [8.688, 5.367, 16.53], [7.74, 5.26, 18.324], [5.734, 9.551, 19.066], [9.295, 4.374, 21.178], [7.536, 5.785, 20.698], [0.767, 3.273, 18.488], [3.995, 0.12, 18.599], [2.035, 1.68, 18.398], [5.793, 4.379, 21.18], [2.302, 2.941, 22.705], [9.226, 9.657, 19.065], [2.3, 8.191, 22.706], [0.122, 10.555, 16.666], [2.222, 9.664, 19.071], [4.107, 9.569, 16.848], [7.554, 8.509, 20.895], [8.4, 6.638, 14.275], [5.795, 5.747, 22.658], [8.837, 7.127, 18.308], [4.038, 0.53, 20.693], [1.989, 0.952, 14.828], [5.801, 9.62, 21.177], [5.793, 2.939, 22.705], [6.242, 6.92, 18.007], [4.051, 8.505, 20.887], [5.363, 9.094, 14.631], [4.045, 1.79, 22.274], [2.472, 2.882, 15.395], [4.047, 3.253, 20.879], [5.757, 4.559, 19.016], [7.549, 7.038, 22.282], [0.553, 8.509, 20.885], [0.554, 5.786, 20.693], [7.543, 3.259, 20.885], [5.67, 2.628, 16.715], [0.553, 7.043, 22.276], [2.302, 9.627, 21.178], [4.054, 5.782, 20.696], [5.399, 7.748, 16.292], [9.823, 1.906, 18.504], [2.353, 8.867, 14.646], [7.546, 1.792, 22.276], [9.305, 8.189, 22.708], [7.046, 1.638, 15.55], [7.417, 3.361, 17.516], [8.98, 3.104, 15.809], [5.122, 7.884, 11.923], [4.315, 5.051, 14.7], [7.953, 2.02, 19.124], [0.88, 3.416, 16.509], [5.184, 1.634, 18.243], [9.264, 8.968, 14.64], [10.522, 6.77, 19.143], [2.166, 7.307, 15.827], [9.425, 2.262, 11.835], [7.426, 10.211, 14.37], [1.303, 7.66, 8.88], [4.063, 4.002, 16.692], [6.486, 2.703, 13.693]]}, "notes_on_the_results": {"known_limit": "Where our DFT code holds a lanthanide's 4f shell in the core, it uses pslibrary's PAW files with an added f projector. That projector was set by agreement with VASP, so a repeat in VASP isn't wholly independent. "}, "run_times": ["melt and quench of 2 cells with the learned potential PET-MAD, 64 runs (158 atoms): 2,025 to 6,160 s each on 4 vCPUs (AMD EPYC, Intel Xeon).", "r²SCAN relaxation in our DFT code, 128 runs (158 atoms): 114 to 981 s each on 16 vCPUs (AMD EPYC, Intel Xeon).", "HSE06 single point in our DFT code, 4 runs (158 atoms): 711 to 928 s each on 16 vCPUs (Intel Xeon)."]}